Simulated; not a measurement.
{"molecule": "CrO2HEt", "what": "The cross section and rate for the ionisation of ethylhydridodioxochromium by electrons, with its polarisability, in the gas", "formula": "C2H6CrO2", "ligands": {"Et": "ethyl"}, "about": "Each species is calculated as one molecule in vacuum, in its lowest form found. Molecules are chosen to fill series, and some have never been made.", "note": "CrO2HEt has 1 further Cr–H contact at a bonding distance (1.84 Å).", "series": ["The ions of CrO2HX, in the gas"], "method": {"structure": "The lowest form found of the neutral, a singlet, from starts that the learned potential OrbMol-v2 proposed. It was relaxed in ωB97X-D3(BJ), in PySCF.", "cross_section": "The binary-encounter-Bethe (BEB) model of Kim and Rudd (Phys. Rev. A 50, 3954), a formula with no fitted constant, on the binding and kinetic energies of Hartree–Fock orbitals from PySCF 2.15.1. Those are in def2-TZVP. The level with the largest share (95%) of the orbital that ωB97X-D3(BJ)'s ion lacks is moved to ωB97M-V's vertical ionisation energy, as is any that lies above that, and the others keep Hartree–Fock's energies, which are often too deep. The rates depend strongly on those levels, so they're rougher than the peak. It's the total over all the ions that a collision gives, but leaves out excitation followed by autoionisation. Orbitals of like energies are listed together. Atoms beyond Ne have that basis uncontracted, and SBKJC core potentials, after Huo and Kim (Chem. Phys. Lett. 319, 576). Ionisation from those cores is left out.", "on_G₀W₀'s_levels": "The same sum, on ωB97X-D3(BJ)'s orbitals in that basis, with their binding energies from PySCF's G₀W₀ (density-fitted, by analytic continuation), and with no level moved. Each estimates a band of the photoelectron spectrum, without spin–orbit coupling, though beyond about 20 eV a real band often breaks up into satellites. Levels that DFT puts deeper than 40 eV only keep DFT's energies, and are marked so. A level's make-up is Löwdin's, in the free atoms' orbitals.", "dipole_and_polarisability": "ωB97M-V without its VV10 term, in PySCF, with all electrons in x2c-TZVPPall and diffuse functions. The polarisability is the electronic part alone, from the dipole in small static fields."}, "checks_against_measurements": ["On 1 measured peak cross section of a transition metal's compound, BEB on Hartree–Fock's levels is off by 0.30 Å² (2.0%), but that is too few to judge. BEB on G₀W₀'s levels is off by 9.7%.", "The rates, and the cross sections away from the peak, aren't checked.", "On 23 measured first photoelectron bands of transition metals' compounds (mostly closed shells), G₀W₀ is off by a mean of 0.25 eV (2.6%) and at most 0.7 eV, which passes the limit of 5% that was set beforehand. Their deeper levels aren't checked.", "On 16 measured polarisabilities (of hydrides, halides, three metallocenes and OsO4), ωB97M-V is off by a mean of 0.31 Å³ (3.6%), which passes the limit of 6% that was set beforehand, as do its trends. It had no case like this one, so this counts as unchecked."], "doubts": ["Some of these results are doubtful; see the notes after them."], "vertical_ionisation_energy_eV": {"ωB97M-V": 10.59, "PBE0-D3(BJ)": 10.51, "r²SCAN-D4": 10.38, "B2GP-PLYP-D3(BJ)": 13.1, "CCSD(T)": 10.51}, "Hartree–Fock_orbitals_[binding_eV,kinetic_eV,electrons]": [[11.7, 54.8, 2, "moved to the ionisation energy"], [12.7, 42.2, 2], [12.8, 63.8, 2], [13.7, 72.7, 2], [13.9, 65.6, 2], [14.6, 72.7, 2], [15.6, 32.7, 2], [16.0, 88.3, 2], [16.3, 75.8, 2], [17.0, 35.2, 2], [18.1, 29.6, 2], [18.8, 26.4, 2], [24.4, 35.0, 2], [30.0, 36.9, 2], [33.8, 85.6, 4], [66.4, 84.6, 6], [101.8, 46.6, 2], [307.4, 435.9, 4], [560.1, 794.7, 4]], "BEB_cross_section_Å²": {"12 eV": 0.115, "15 eV": 0.719, "20 eV": 2.69, "30 eV": 6.18, "50 eV": 9.56, "70 eV": 10.6, "100 eV": 10.9, "200 eV": 9.26, "500 eV": 5.77, "1000 eV": 3.59}, "its_peak": {"eV": 91, "Å²": 10.9}, "BEB_rate_coefficient_for_Maxwellian_electrons_m³_per_s": {"kT = 2 eV": {"value": 1.1e-16, "with_the_methods'_highest_and_lowest_ionisation_energies": [6.1e-17, 1.2e-16]}, "kT = 3 eV": {"value": 1.2e-15, "with_the_methods'_highest_and_lowest_ionisation_energies": [8.2e-16, 1.2e-15]}, "kT = 5 eV": {"value": 9.6e-15, "with_the_methods'_highest_and_lowest_ionisation_energies": [7.9e-15, 9.8e-15]}, "kT = 10 eV": {"value": 6e-14, "with_the_methods'_highest_and_lowest_ionisation_energies": [5.4e-14, 6.1e-14]}}, "on_G₀W₀'s_levels": {"G₀W₀_levels_[binding_eV,kinetic_eV,electrons,make-up]": [[10.6, 56.6, 2, "43% C 2p, 27% O 2p"], [11.2, 66.6, 2, "98% O 2p"], [11.5, 46.4, 2, "40% H 1s, 26% O 2p"], [12.3, 74.0, 2, "65% O 2p, 26% Cr 3d"], [12.7, 78.4, 2, "48% O 2p, 33% Cr 3d"], [13.0, 63.5, 2, "43% O 2p, 22% Cr 3d"], [13.8, 91.2, 2, "57% O 2p, 30% Cr 3d"], [14.1, 78.1, 2, "61% O 2p, 29% Cr 3d"], [14.2, 45.1, 2, "36% C 2p, 28% H 1s"], [15.3, 36.5, 2, "59% C 2p, 26% H 1s"], [16.5, 30.9, 2, "54% C 2p, 32% H 1s"], [17.2, 27.3, 2, "63% C 2p, 27% H 1s"], [21.4, 35.7, 2, "38% C 2s, 35% H 1s"], [25.8, 37.8, 2, "59% C 2s, 27% H 1s"], [27.8, 90.3, 2, "87% O 2s"], [28.4, 84.7, 2, "82% O 2s"], [56.3, 83.3, 6, "97% Cr 3p", "DFT's"], [86.3, 45.8, 2, "95% Cr 3s", "DFT's"], [280.9, 435.5, 4, "99% C 1s", "DFT's"], [523.7, 793.9, 4, "100% O 1s", "DFT's"]], "BEB_cross_section_Å²": {"12 eV": 0.194, "15 eV": 1.28, "20 eV": 3.85, "30 eV": 7.79, "50 eV": 11.4, "70 eV": 12.5, "100 eV": 12.6, "200 eV": 10.7, "500 eV": 6.59, "1000 eV": 4.09}, "its_peak": {"eV": 87, "Å²": 12.7}, "BEB_rate_coefficient_for_Maxwellian_electrons_m³_per_s": {"kT = 2 eV": 1.8e-16, "kT = 3 eV": 1.8e-15, "kT = 5 eV": 1.3e-14, "kT = 10 eV": 7.7e-14}, "agreement": "Its first level, at 10.62 eV, is within 1% of ωB97M-V's vertical ionisation energy. Its peak is 17% above that on Hartree–Fock's levels, and its rate at kT = 3 eV is 54% above theirs."}, "in_ωB97M-V": {"dipole_moment_D": 4.93, "mean_polarisability_Å³": 9.76}, "atoms_in_ωB97X-D3(BJ)_Å": "Cr 0.000 0.000 0.000; O 0.387 -1.481 0.238; O -0.997 0.258 -1.157; H -0.937 0.237 1.226; C 1.357 1.685 0.748; C 1.676 0.938 -0.494; H 2.064 1.543 1.562; H 0.370 1.301 1.250; H 1.112 2.735 0.600; H 1.577 1.478 -1.428; H 2.534 0.277 -0.459", "notes_on_the_results": {"doubts": ["The double hybrid lies 2.50 eV outside the other functionals' range for the vertical ionisation energy. Either side may be wrong, as where one determinant describes a species badly.", "In the reference determinant of B2GP-PLYP-D3(BJ), CrO2HEt⁺ at the neutral's structure is a mixture of spins (⟨S²⟩ is 1.81, against 0.75 for a pure doublet), which makes B2GP-PLYP-D3(BJ) less sure."]}, "run_times": ["ωB97X-D3(BJ) relaxations of a neutral species, with its vibrations, and its single points in four functionals and with spin–orbit coupling, and its ions at that structure, its Hartree–Fock orbitals and its dipole in small fields, in PySCF (11 atoms): 1,475 s on 4 vCPUs (AMD EPYC).", "ωB97X-D3(BJ) single points of a neutral and its cation, with the neutral's Hartree–Fock orbitals and G0W0 levels, in PySCF (11 atoms): 84 s on 4 vCPUs (AMD EPYC)."]}